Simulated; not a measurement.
{"formula": "SrCoGe2", "space_group": "R-3m", "property": "plasma frequency and Fermi velocity", "method": {"name": "r²SCAN", "program": "The DFT code and BoltzTraP2 26.3.1", "known_error": "In our tests on 28 metals, its plasma frequencies missed the measured ones by 13% in the median and were mostly too high, most of all in the magnets Fe and FeSn, at 1.7 and 2.6 times the measured."}, "notes": ["BoltzTraP2 interpolated the bands from 264 irreducible k-points. The sums over the Fermi surface are at 300 K, without spin–orbit coupling. The plasma frequency is Drude's, unscreened. All electrons are taken to have one mean free path λ, which isn't calculated. Correlations that make electrons heavier are left out.", "These are the figures of the magnetic order that is given, and can change much with that order.", "The remaining notes are on the crystal's structure and ground state.", "r²SCAN puts the magnetic metals Cr, Fe and Co too low in energy beside many of their compounds, so one that has been made can seem unstable, most of all where that element is among its competing phases.", "r²SCAN can give a metal moments that are too large, or that the real one lacks, and can choose the wrong order."], "caution": "The crystal's structure or ground state is in some doubt; see the notes after the results.", "structure": {"cell": {"a": 4.043, "c": 17.053}, "sites": [["Sr", "3a", 0, 0, 0], ["Co", "3b", 0, 0, 0.5], ["Ge", "6c", 0, 0, 0.2082]], "relaxed_in": "r²SCAN", "starting_structure": "a calculated one from the Alexandria database"}, "values": {"plasma_frequency_eV": 4.25, "rms_fermi_velocity_1e5_m_per_s": 4.98, "resistivity_times_mean_free_path_1e-16_ohm_m2": 15.5, "lowest_plasma_frequency_eV": 2.94, "highest_plasma_frequency_eV": 4.78, "resistivity_times_mean_free_path_along_best_axis_1e-16_ohm_m2": 12.8, "resistivity_times_mean_free_path_along_worst_axis_1e-16_ohm_m2": 26.7, "spin_polarisation_of_current_percent": 17}, "ground_state": {"method": "r²SCAN", "program": "dft", "energy_above_hull_meV_per_atom": 86, "magnetic_order": "ferromagnetic"}, "notes_on_the_results": {"notes": ["The plasma frequency is 4.78 eV in the ab plane and 2.94 along c, with a root mean square of 4.25.", "The resistivity times λ is 12.8 × 10⁻¹⁶ Ω m² in the ab plane and 26.7 along c, with a harmonic mean of 15.5.", "The mean plasma frequency is 3.25 eV for the majority spin and 2.75 eV for the minority spin, which add in squares. In these sums the two spins have 0.15 and 0.41 states per eV and atom, with root-mean-square velocities of 7.39 and 3.74 × 10⁵ m/s. With one relaxation time, the current's spin polarisation is 17%, in favour of the majority spin.", "The remaining notes are on the crystal's structure and ground state.", "Another structure of this formula, one built by analogy with a form of SrNiGe₂, in space group Cmcm, lies 23 meV per atom below the crystal."]}, "run_times": {"this_property": ["r²SCAN single point with band energies, 3 runs (4 atoms, 3,200 k-points, spin-polarised): from 24 s (bands at 264 k-points) to 28 s (bands at 133 k-points) on 16 vCPUs (Intel Xeon), summing to 79 s.", "BoltzTraP2, band interpolation and Boltzmann transport, 2 runs (4 atoms, 8 bands): 17 s (133 irreducible k-points) and 23 s (264 irreducible k-points) on 4 vCPUs (AMD EPYC).", "Together these used 24 vCPU-minutes."]}}